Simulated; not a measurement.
{"formula": "La2HfN2S2", "space_group": "I4/mmm", "property": "refractive index and optical absorption", "method": {"name": "r²SCAN by independent particles, moved to HSE06's gap, without excitons, local fields, phonons or spin–orbit coupling", "program": "dft", "known_error": "In our tests on 54 crystals with direct gaps over 1.2 eV, it missed the refractive index measured below the gap by 3% on average, while Abbe numbers were about a quarter too high, and absorption near the edge was often only half the measured."}, "notes": ["r²SCAN misplaces the f levels of La, so the transitions from or to them are unreliable.", "The onsets share the error of HSE06's gap. In our tests on 150 semiconductors to which it gave 1 to 4 eV, HSE06 missed the measured gap by 0.3 eV on average, and was up to about 1 eV too narrow in ionic ones.", "The remaining notes are on the crystal's structure and ground state.", "The gap in r²SCAN is typically 20 to 30% too narrow, by our tests.", "With spin–orbit coupling a gap in r²SCAN is usually too narrow, so it needn't be nearer the real one than the gap without."], "caution": "Some of these results are doubtful; see the notes after them.", "structure": {"cell": {"a": 4.246, "c": 14.727}, "sites": [["La", "4e", 0, 0, 0.381], ["Hf", "2a", 0, 0, 0], ["N", "4c", 0, 0.5, 0], ["S", "4e", 0, 0, 0.1766]], "relaxed_in": "r²SCAN", "starting_structure": "a calculated one from the Alexandria database"}, "values": {"refractive_index_at_long_wavelengths": 2.73, "electronic_permittivity": 7.43, "refractive_index_at_589_nm": 2.94, "refractive_index_at_589_nm_by_polarisation": {"across c": 2.92, "along c": 2.98}, "birefringence_at_long_wavelengths": 0.015, "birefringence_at_589_nm": 0.064, "abbe_number": null, "onset_of_direct_absorption_at_1_per_μm_eV": 1.87, "onset_above_band_gap_eV": 0.08, "onset_of_direct_absorption_at_10_per_μm_eV": 3.23, "direct_absorption_at_589_nm_per_μm": 4.3, "efficiency_of_an_ideal_solar_cell_0.5_μm_thick_by_direct_absorption_percent": 24.2}, "ground_state": {"method": "r²SCAN", "program": "dft", "energy_above_hull_meV_per_atom": 12, "magnetic_order": "none"}, "notes_on_the_results": {"notes": ["Every transition is moved up by 0.61 eV, which makes the least direct gap 1.84 eV, as in HSE06. The band gap in HSE06 is 1.79 eV, and without phonons nothing is absorbed between the two.", "The transition across r²SCAN's least direct gap, at Γ, is allowed: its Kane energy 2|p|²/m is 1.42 eV, as a mean over polarisations (2.1 across c and 0.00 along c). That is summed over the 2 transitions within about 0.03 eV of the lowest.", "Some polarisation reaches 1 per μm at 1.85 eV, and at 2.18 eV all of them do, a spread of 0.32 eV. By axis, it is first reached at 1.85 eV across c and 2.18 eV along c.", "Up to 9 eV, the mean ε₂, smoothed, has a peak of 10 at 6.5 eV.", "Light of 589 nm lies above the direct gap, so the index there is the real part of a complex one, which we haven't tested and which can change fast with the wavelength. The mean index doesn't rise from 656 nm to 486, where it is 3.07 and 2.98, so it has no Abbe number.", "Sunlight (AM1.5G) offers 20.0 mA/cm² above the band gap of 1.79 eV, of which a film 500 nm thick on a mirror, with no reflection at its front, absorbs 17.7 by direct transitions. With only the radiative loss of a perfect absorber with that gap, a film's efficiency would be 24.2%.", "Spin–orbit coupling, which is left out, narrows the least direct gap by 0.16 eV, and may move the onsets by as much. The absorption at 589 nm could then be much stronger."]}, "run_times": {"this_property": ["HSE06 single point with band energies (7 atoms, 147 k-points, bands at 1 k-point): 32 s on 16 vCPUs (Intel Xeon).", "r²SCAN single point with independent-particle optics, 2 runs (7 atoms, 147 k-points): 8 s (1 k-point for the optics, 40 empty bands) and 76 s (56 empty bands) on 4 vCPUs (AMD EPYC).", "Together these used 14 vCPU-minutes."]}}